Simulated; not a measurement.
{"formula": "VO", "space_group": "Pmmn", "property": "the gap and the moments in a hybrid functional", "method": {"name": "a hybrid functional, starting from the crystal as relaxed in r²SCAN+U (U = 1 eV on V)", "program": "dft", "settings": {"hybrid": "PBE0"}, "run_in": "PBE0", "as_run": ["The DFT code calculated the crystal as relaxed in r²SCAN+U, with no atom moved and in its magnetic order, in PBE0, which has 25% exact exchange at every range, with the rest of exchange and correlation from PBE."], "in_general": "Bands and any moments are made self-consistent in the hybrid from the ground state's magnetic order, with atoms held and without spin–orbit coupling. The less a crystal screens, the more exact exchange it needs. In our tests against 125 nonmagnetic solids' measured gaps, HSE06 was mostly nearer where PBE0 gave under 5 eV, which averaged 0.5 too wide. PBE0 was nearer above. Beyond 6.5 eV both fell short. The DFT code gives the levels and the moments, and our own scripts find the band edges among them.", "caveats": ["Real VO has many of both its V and its O sites empty. This is the ideal structure, with none empty."]}, "notes": ["The DFT code calculated the crystal as relaxed in r²SCAN+U, with no atom moved and in its magnetic order, in PBE0, which has 25% exact exchange at every range, with the rest of exchange and correlation from PBE."], "values": {"band_gap_by_PBE0_in_eV": 3.93}, "structure": {"origin_choice": 2, "cell": {"a": 3.149, "b": 4.299, "c": 2.958}, "sites": [["V", "2a", 0.25, 0.25, 0.2146], ["O", "2b", 0.25, 0.75, 0.2819]], "relaxed_in": "r²SCAN+U (U = 1 eV on V)", "starting_structure": "a calculated one from the Materials Project"}, "notes_on_the_results": {"notes": ["Band gap (PBE0): 3.93 eV, indirect. The least direct gap is 4.40 eV. That is in the zone of the magnetic cell, which is twice as large as the crystal's primitive cell and folds its bands. r²SCAN+U's own gap is 2.28 eV, and its least direct gap is 2.69 eV.", "Moments in PBE0: V 2.18 (2.17 before) μB, with a net moment of 0.00 μB per formula unit."]}, "run_times": {"this_calculation": ["PBE0 single point with band energies (8 atoms, 108 k-points, bands at 13 k-points, spin-polarised): 2.9 min on 16 vCPUs (Intel Xeon)."]}}